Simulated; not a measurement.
{"material": "TaAl₃ on CdTe(001)", "family": "metallic compounds on III–V and II–VI semiconductors", "design": {"semiconductor": "CdTe", "face": "(001)", "contact": "TaAl3"}, "name": "TaAl₃ on CdTe(001)", "semiconductor": "CdTe", "semiconductor_face": "(001)", "contact": "TaAl3", "contact_structure": "relaxed from COD 4312726", "contact_space_group": "I4/mmm", "spin": "none, so any magnetic order is left out", "terminating_element": null, "segregated_element": null, "method": "Periodic cells of alternating semiconductor and contact, each with two interfaces and its own orientation of the contact, which takes the strain. The learned potential PET-MAD chose each cell's endings and arrangement. Our DFT code then relaxed all but the semiconductor's middle in r²SCAN (PAW, 480 eV). A barrier joins r²SCAN's Fermi level to the bulk's HSE06 band edges through the electrostatic potential in that middle, with spin–orbit coupling in the valence edge. It and the interface energy are means of the cell's two interfaces. The interface energy is against the bulk semiconductor and the strained contact, whose strain energy is the learned potential's, at the chemical potentials given, which are in the middle of any range that is left free, and against the pure element for any added atoms. That with no reservoir has each cell at the potentials that favour it least, of those that the two crystals allow. A relaxation has settled once its forces are under 0.12 eV/Å and the next step promises under 0.03 eV, or once they are under 0.35 eV/Å and two steps have gained under 0.03 eV.", "check_against_measurements": {"summary": "This method failed its comparison with measurements on such contacts. Against 47 published barriers of cleanly laid contacts on III–V crystals, nearly all pure metals and two on an antimony-covered face, it was 0.30 eV off (root mean square), and 0.19 eV too low on average. The difference between two contacts on one crystal was 0.22 eV off, which is worse than the 0.17 eV of predicting none, though the difference between two semiconductors under one metal did beat that. These compounds, the ordered alloys and interface energies are unchecked. So these values are this method's, and aren't known to be a real contact's.", "properties": {}}, "notes": ["with one cell, the barrier is that of the arrangement found, and another search could give a different one", "every interface is clean and at 0 K; the search lets the outer 3 to 4 Å of each crystal mix, which for a reactive metal can take up most or all of the contact, as that may be only 11 Å thick", "the search is short and can miss the lowest arrangement, and the barriers have no image lowering or band bending", "the k-mesh is shifted to leave out the zone's centre, so states at a band's very edge aren't sampled; a negative barrier means that the Fermi level lies in the band, and its size is rough", "VASP supplied the band edges' small steps from the k-mesh to the true extrema, and the spin–orbit shift", "the comparison with measurements above has no II–VI crystal; in a separate one, electron barriers on ZnS, ZnTe and CdTe were nearly 0.4 eV too low"], "caution": "Some of these results are doubtful; see the notes after them.", "electron_barrier_eV": 0.25, "hole_barrier_eV": 0.99, "hse06_band_gap_eV": 1.24, "interface_energy_J_per_m2": 1.16, "interface_energy_with_no_reservoir_J_per_m2": 1.8, "values_are": "means over the cells", "cells_without_a_result": 0, "barrier_standard_error_eV": 0.36, "barrier_standard_error_is": "from the difference between a cell's two interfaces", "chemical_potentials_against_the_elements_eV": {"Cd": -0.57, "Te": -0.57, "Ta": -0.74, "Al": -0.25}, "cells": [{"contact_face": "(101)", "contact_strains_percent": [-0.6, -3.2], "area_angstrom2": 86.1, "formula": "Al59Cd28Ta15Te34", "electron_barrier_eV": 0.25, "hole_barrier_eV": 0.99, "interface_energy_J_per_m2": 1.16, "rough_electron_barriers_at_the_semiconductors_upper_and_lower_faces_from_the_field_in_its_middle_eV": [0.61, -0.11], "k_mesh": [4, 4, 1], "largest_force_eV_per_angstrom": 0.057, "relaxation_settled": true, "thickest_mixed_layer_angstrom": 0.0, "contact_atoms": 74, "contact_atoms_over_3.6_angstrom_from_the_semiconductors": 52, "structure_from_the_learned_potential": {"lattice_angstrom": [[-9.278, 0.0, 0.0], [-4.639, -9.278, 0.0], [0.158, 4.41, 38.985]], "species": ["Ta", "Ta", "Ta", "Ta", "Ta", "Al", "Al", "Al", "Al", "Al", "Al", "Al", "Al", "Al", "Al", "Al", "Al", "Al", "Al", "Al", "Te", "Te", "Te", "Te", "Te", "Cd", "Cd", "Cd", "Cd", "Te", "Te", "Te", "Te", "Cd", "Cd", "Cd", "Cd", "Te", "Te", "Te", "Te", "Cd", "Cd", "Cd", "Cd", "Te", "Te", "Te", "Te", "Cd", "Cd", "Cd", "Cd", "Te", "Te", "Te", "Te", "Cd", "Cd", "Cd", "Cd", "Te", "Te", "Te", "Te", "Cd", "Cd", "Cd", "Cd", "Te", "Te", "Te", "Te", "Cd", "Cd", "Cd", "Cd", "Te", "Te", "Te", "Te", "Te", "Al", "Al", "Al", "Al", "Al", "Al", "Al", "Al", "Al", "Al", "Al", "Al", "Al", "Al", "Ta", "Ta", "Ta", "Ta", "Ta", "Al", "Al", "Al", "Al", "Al", "Al", "Al", "Al", "Al", "Al", "Al", "Al", "Al", "Al", "Al", "Ta", "Ta", "Ta", "Ta", "Ta", "Al", "Al", "Al", "Al", "Al", "Al", "Al", "Al", "Al", "Al", "Al", "Al", "Al", "Al", "Al"], "cartesian_positions_angstrom": [[-11.142, -4.172, -15.952], [-1.864, -0.465, -15.953], [-6.484, -2.319, -15.946], [-6.505, -6.03, -15.92], [-11.146, -7.882, -15.92], [-3.784, -2.321, -15.191], [-3.791, -6.024, -15.165], [-8.43, -7.896, -15.165], [-8.432, -0.476, -15.144], [-8.431, -4.168, -15.142], [-5.544, -0.464, -14.138], [-5.543, -4.175, -14.139], [-5.592, -7.908, -14.104], [-10.23, -6.011, -14.104], [-10.176, -2.323, -14.112], [-7.561, -2.323, -13.376], [-2.999, -4.119, -13.36], [-2.997, -0.523, -13.359], [-12.304, -7.867, -13.348], [-7.662, -6.056, -13.345], [-1.968, -2.323, -11.608], [-6.977, -4.238, -11.473], [-6.978, -0.407, -11.476], [-11.658, -5.914, -11.452], [-7.03, -8.013, -11.444], [-9.422, -4.614, -9.89], [-0.146, -0.032, -9.894], [-4.6, -4.745, -9.849], [-9.246, -9.179, -9.841], [-4.538, -2.323, -8.311], [-9.234, -2.32, -8.181], [-9.32, -6.905, -8.158], [-4.681, -7.016, -8.163], [-6.848, -2.32, -6.568], [-2.276, -2.32, -6.53], [-6.999, -6.959, -6.508], [-11.641, -6.96, -6.508], [-6.959, 0.0, -4.92], [-2.32, 0.0, -4.92], [-6.959, -4.639, -4.92], [-11.598, -4.639, -4.92], [-4.639, -4.639, -3.28], [-9.278, -4.639, -3.28], [0.0, 0.0, -3.28], [-4.639, 0.0, -3.28], [-4.639, -2.32, -1.64], [-9.278, -2.32, -1.64], [-4.639, -6.959, -1.64], [-9.278, -6.959, -1.64], [-11.598, -6.959, 0.0], [-6.959, -6.959, 0.0], [-6.959, -2.32, 0.0], [-2.32, -2.32, 0.0], [-11.598, -4.639, 1.64], [-6.959, -4.639, 1.64], [-6.959, 0.0, 1.64], [-2.32, 0.0, 1.64], [-9.278, -9.278, 3.28], [-4.639, -9.278, 3.28], [-4.639, -4.639, 3.28], [-9.278, -4.639, 3.28], [-9.278, -6.959, 4.92], [-4.639, -6.959, 4.92], [-4.639, -2.32, 4.92], [-9.278, -2.32, 4.92], [-2.347, -2.453, 6.551], [-6.955, -2.348, 6.559], [-11.599, -6.867, 6.562], [-6.976, -7.013, 6.549], [-11.098, -4.64, 8.204], [-6.905, -4.673, 8.202], [-7.11, -9.333, 8.187], [-6.947, 0.008, 8.189], [-4.293, -4.821, 9.309], [-0.053, -0.027, 9.659], [-9.318, -8.974, 9.931], [-7.323, -4.22, 11.02], [-5.085, -6.93, 11.139], [-4.928, -2.523, 11.21], [-9.596, -2.43, 11.262], [-9.958, -6.525, 11.363], [-8.056, -9.087, 13.193], [-8.379, -5.377, 13.296], [-3.749, -7.21, 13.345], [-3.704, -3.552, 13.344], [-8.34, -1.505, 13.358], [-10.414, -7.163, 14.012], [-10.373, -3.424, 14.018], [-5.78, -1.709, 14.038], [-5.727, -5.335, 14.055], [-5.534, -9.048, 14.228], [-2.924, -5.361, 15.058], [-12.142, -9.015, 15.074], [-7.595, -3.443, 15.08], [-7.52, -7.158, 15.092], [-2.88, -1.681, 15.095], [-9.475, -5.338, 15.871], [-9.467, -9.046, 15.9], [-4.853, -3.464, 15.918], [-4.857, -7.162, 15.98], [-9.483, -1.633, 15.989], [-11.391, -7.182, 16.824], [-6.764, -9.047, 16.815], [-6.758, -1.614, 16.818], [-2.117, -3.511, 16.824], [-6.762, -5.307, 16.819], [-13.328, -9.036, 17.708], [-4.056, -1.62, 17.676], [-8.689, -3.495, 17.692], [-4.053, -5.319, 17.701], [-8.696, -7.186, 17.666], [-10.627, -9.044, 18.583], [-1.355, -1.626, 18.583], [-5.99, -3.471, 18.588], [-10.623, -5.337, 18.596], [-5.996, -7.184, 18.583], [-7.92, -9.043, 19.464], [-7.914, -1.622, 19.476], [-3.275, -3.474, 19.476], [-7.917, -5.329, 19.473], [-12.548, -7.182, 19.48], [-9.837, -7.193, 20.35], [-5.2, -9.047, 20.354], [-5.2, -1.624, 20.354], [-9.838, -3.471, 20.358], [-5.198, -5.33, 20.356], [-11.754, -9.049, 21.262], [-2.476, -1.624, 21.254], [-7.114, -3.472, 21.258], [-11.752, -5.328, 21.264], [-7.109, -7.191, 21.243], [-9.064, -9.048, 22.111], [-9.066, -1.617, 22.132], [-4.427, -3.481, 22.133], [-9.065, -5.331, 22.112], [-4.418, -7.19, 22.115]]}, "structure_relaxed_in_r2scan": {"lattice_angstrom": [[-9.278, 0.0, 0.0], [-4.639, -9.278, 0.0], [0.119, 4.419, 39.005]], "species": ["Ta", "Ta", "Ta", "Ta", "Ta", "Al", "Al", "Al", "Al", "Al", "Al", "Al", "Al", "Al", "Al", "Al", "Al", "Al", "Al", "Al", "Te", "Te", "Te", "Te", "Te", "Cd", "Cd", "Cd", "Cd", "Te", "Te", "Te", "Te", "Cd", "Cd", "Cd", "Cd", "Te", "Te", "Te", "Te", "Cd", "Cd", "Cd", "Cd", "Te", "Te", "Te", "Te", "Cd", "Cd", "Cd", "Cd", "Te", "Te", "Te", "Te", "Cd", "Cd", "Cd", "Cd", "Te", "Te", "Te", "Te", "Cd", "Cd", "Cd", "Cd", "Te", "Te", "Te", "Te", "Cd", "Cd", "Cd", "Cd", "Te", "Te", "Te", "Te", "Te", "Al", "Al", "Al", "Al", "Al", "Al", "Al", "Al", "Al", "Al", "Al", "Al", "Al", "Al", "Ta", "Ta", "Ta", "Ta", "Ta", "Al", "Al", "Al", "Al", "Al", "Al", "Al", "Al", "Al", "Al", "Al", "Al", "Al", "Al", "Al", "Ta", "Ta", "Ta", "Ta", "Ta", "Al", "Al", "Al", "Al", "Al", "Al", "Al", "Al", "Al", "Al", "Al", "Al", "Al", "Al", "Al"], "cartesian_positions_angstrom": [[-11.135, -4.182, -15.956], [-1.861, -0.471, -15.958], [-6.48, -2.331, -15.944], [-6.496, -6.039, -15.926], [-11.137, -7.894, -15.924], [-3.785, -2.33, -15.19], [-3.793, -6.041, -15.158], [-8.433, -7.9, -15.155], [-8.44, -0.486, -15.136], [-8.438, -4.173, -15.14], [-5.535, -0.48, -14.118], [-5.532, -4.176, -14.117], [-5.567, -7.919, -14.084], [-10.204, -6.018, -14.08], [-10.188, -2.322, -14.084], [-7.579, -2.326, -13.384], [-2.974, -4.156, -13.373], [-2.979, -0.502, -13.375], [-12.272, -7.907, -13.364], [-7.636, -6.04, -13.362], [-2.067, -2.342, -11.598], [-6.975, -4.228, -11.483], [-6.974, -0.436, -11.474], [-11.664, -5.957, -11.463], [-7.013, -7.996, -11.456], [-9.458, -4.587, -9.941], [-0.164, -0.04, -9.921], [-4.606, -4.743, -9.861], [-9.248, -9.188, -9.852], [-4.56, -2.327, -8.281], [-9.263, -2.318, -8.174], [-9.305, -6.892, -8.169], [-4.665, -7.022, -8.157], [-6.881, -2.32, -6.581], [-2.3, -2.32, -6.541], [-6.989, -6.96, -6.532], [-11.618, -6.959, -6.531], [-6.959, 0.0, -4.92], [-2.32, 0.0, -4.92], [-6.959, -4.639, -4.92], [-11.598, -4.639, -4.92], [-4.639, -4.639, -3.28], [-9.278, -4.639, -3.28], [0.0, 0.0, -3.28], [-4.639, 0.0, -3.28], [-4.639, -2.32, -1.64], [-9.278, -2.32, -1.64], [-4.639, -6.959, -1.64], [-9.278, -6.959, -1.64], [-11.598, -6.959, 0.0], [-6.959, -6.959, 0.0], [-6.959, -2.32, 0.0], [-2.32, -2.32, 0.0], [-11.598, -4.639, 1.64], [-6.959, -4.639, 1.64], [-6.959, 0.0, 1.64], [-2.32, 0.0, 1.64], [-9.278, -9.278, 3.28], [-4.639, -9.278, 3.28], [-4.639, -4.639, 3.28], [-9.278, -4.639, 3.28], [-9.278, -6.959, 4.92], [-4.639, -6.959, 4.92], [-4.639, -2.32, 4.92], [-9.278, -2.32, 4.92], [-2.348, -2.454, 6.559], [-6.957, -2.342, 6.574], [-11.604, -6.864, 6.571], [-6.976, -7.008, 6.561], [-11.11, -4.642, 8.193], [-6.911, -4.672, 8.185], [-7.094, -9.334, 8.168], [-6.926, 0.02, 8.18], [-4.303, -4.805, 9.309], [-0.036, 0.002, 9.64], [-9.299, -8.995, 9.945], [-7.363, -4.168, 11.015], [-5.081, -6.913, 11.147], [-4.911, -2.539, 11.186], [-9.624, -2.377, 11.249], [-9.843, -6.5, 11.337], [-8.034, -9.074, 13.191], [-8.334, -5.41, 13.321], [-3.73, -7.229, 13.342], [-3.672, -3.482, 13.353], [-8.328, -1.518, 13.348], [-10.443, -7.131, 13.973], [-10.367, -3.403, 14.025], [-5.793, -1.704, 14.036], [-5.709, -5.37, 14.093], [-5.515, -9.046, 14.217], [-2.922, -5.365, 15.037], [-12.16, -9.013, 15.069], [-7.582, -3.444, 15.057], [-7.504, -7.178, 15.107], [-2.874, -1.66, 15.101], [-9.478, -5.34, 15.877], [-9.483, -9.034, 15.898], [-4.855, -3.475, 15.921], [-4.853, -7.183, 16.018], [-9.478, -1.632, 16.012], [-11.407, -7.178, 16.82], [-6.762, -9.051, 16.836], [-6.767, -1.614, 16.813], [-2.128, -3.502, 16.811], [-6.77, -5.311, 16.819], [-13.336, -9.043, 17.746], [-4.068, -1.612, 17.686], [-8.698, -3.49, 17.709], [-4.058, -5.321, 17.718], [-8.701, -7.194, 17.686], [-10.638, -9.043, 18.596], [-1.359, -1.632, 18.6], [-5.993, -3.47, 18.593], [-10.63, -5.336, 18.598], [-6.002, -7.183, 18.6], [-7.932, -9.046, 19.488], [-7.923, -1.629, 19.502], [-3.286, -3.477, 19.496], [-7.929, -5.331, 19.487], [-12.558, -7.181, 19.5], [-9.85, -7.19, 20.361], [-5.215, -9.046, 20.364], [-5.213, -1.62, 20.36], [-9.853, -3.475, 20.365], [-5.213, -5.325, 20.364], [-11.779, -9.042, 21.266], [-2.493, -1.624, 21.258], [-7.134, -3.473, 21.263], [-11.777, -5.33, 21.268], [-7.128, -7.188, 21.244], [-9.083, -9.052, 22.132], [-9.086, -1.616, 22.156], [-4.447, -3.483, 22.152], [-9.084, -5.326, 22.134], [-4.443, -7.187, 22.142]]}}], "notes_on_the_results": {"notes": ["in cell 1 the two interfaces together are rich in the semiconductor's anions, as the search could choose among a face's endings and add atoms; a real contact with fewer to draw on could have another barrier", "at electron barriers under 0.12 eV the Fermi level is inside r²SCAN's own conduction band, whose electrons may hold the barrier up", "the search could add or remove atoms at the chemical potentials given, as if from a reservoir, and the interface energy includes what that gained; had the two crystals been their only source, with pure elements left over, the same cells would give 1.80 J/m², or less if those elements reacted in turn", "the calculated gap is 0.2 to 0.4 eV narrower than the measured one"]}, "run_times": ["structure search with the learned potential PET-MAD (136 atoms): 606 s on 16 vCPUs (AMD EPYC).", "r²SCAN relaxation in our DFT code (136 atoms): 162 s on 16 vCPUs (AMD EPYC).", "r²SCAN single point in our DFT code (136 atoms): 1,033 s on 16 vCPUs (AMD EPYC)."]}